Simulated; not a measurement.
{"formula": "Ni3AuSi6", "space_group": "R-3m", "property": "surface energy and work function", "of": {"face": "(1 0 -1 1)", "terminations": ["Si, with Si at 0.46 Å, Ni at 0.68 Å and Au at 0.92 Å beneath it as cut", "Si, with Ni at 0.22 Å and Si at 0.45 Å beneath it as cut"]}, "method": {"name": "r²SCAN on a slab", "program": "dft", "known_error": "In our r²SCAN tests, work functions were 0.2 eV too low on average and up to 0.7 (37 faces of 16 crystals), and five elements' mean surface energies within 21% of measurement; compounds' are untested."}, "notes": ["The slab has no spin, so any moment that Ni would take up at the face is left out.", "The surface stress is rough: in our test on one face of a metal, it went from 0.8 to 1.9 N/m with the mesh and the thickness.", "The cut breaks 18.9 Ni–Si (2.28 to 2.36 Å), 7.1 Si–Si (2.65 Å) and 4.7 Au–Si (2.69 Å) bonds per nm², for the two new faces together.", "The slab's two sides differ, so its energy and stress are their means, and any pair of numbers is in the order of the terminations.", "The slab is bare and stoichiometric. A learned potential (PET-OMat) chose its cut and starting positions, from which r²SCAN relaxed it, with its middle held. A reconstruction may have been missed, and no other thickness was tried.", "The values leave out spin–orbit coupling."], "values": {"mean_surface_energy_J_per_m2": 1.61, "work_function_eV": [4.92, 4.93], "mean_tensile_surface_stress_averaged_over_directions_N_per_m": 1.4, "outer_atoms_move_out_from_slab_middle_A": [{"Si": -0.25}, {"Si": -0.01}]}, "structure": {"cell": {"a": 3.749, "c": 33.659}, "sites": [["Ni", "3a", 0, 0, 0], ["Ni", "6c", 0, 0, 0.4245], ["Au", "3b", 0, 0, 0.5], ["Si", "6c", 0, 0, 0.0697], ["Si", "6c", 0, 0, 0.2142], ["Si", "6c", 0, 0, 0.3574]], "relaxed_in": "r²SCAN", "starting_structure": "a calculated one from the Materials Project", "slab": {"atoms": 40, "thickness_A": 12.9, "surface_cell": {"a": 3.75, "b": 11.43, "gamma": 99.4}}}, "ground_state": {"method": "r²SCAN", "program": "dft", "energy_above_hull_meV_per_atom": 0, "magnetic_order": "none"}, "notes_on_the_results": {"notes": ["Another cut of this face gives 1.61 J/m², as the mean of its two sides.", "Another cut of this face gives 1.63 J/m²."]}, "run_times": {"this_property": ["The learned potential PET-OMat, first guess at the structure, which DFT may not use (10 atoms): 8 s on 4 vCPUs (AMD EPYC).", "The learned potential PET-OMat, screening and relaxations of candidate slabs, 4 runs (at most 112 atoms): from 37 s (1 face) to 6.3 min (15 faces) on 16 vCPUs (AMD EPYC), summing to 9.9 min.", "r²SCAN relaxation in a fixed cell, 5 runs (cell with vacuum, 5 steps): from 29 s (20 atoms, 60 k-points) to 1.8 min (40 atoms, 40 k-points) on 16 vCPUs (AMD EPYC), summing to 6.1 min.", "r²SCAN single point, 9 runs: from 28 s (10 atoms, 1,575 k-points) to 2.7 min (80 atoms, 40 k-points, cell with vacuum) on 16 vCPUs (AMD EPYC), summing to 10 min.", "Together these used 7.0 vCPU-hours.", "These runs were for 5 cuts of its faces together."]}}